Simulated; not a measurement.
{"formula": "In4S3", "space_group": "Pnnm", "property": "band gap under pressure", "method": {"name": "r²SCAN+rVV10, from cells of slightly less and more volume with the shape and atoms relaxed, at 0 K", "program": "dft", "known_error": "In our tests of r²SCAN on nine mostly stiff crystals without moments, the gap's dE/d ln V was on average 1.0 eV from the measured one and its dE/dP 7 meV per GPa, though a soft crystal's error per GPa can be many times that."}, "caution": "The crystal's structure or ground state is in some doubt; see the notes after the results.", "structure": {"cell": {"a": 12.132, "b": 14.986, "c": 3.9}, "sites": [["In", "4g", 0.0274, 0.1889, 0], ["In", "4g", 0.106, 0.4242, 0], ["In", "4g", 0.1412, 0.0288, 0], ["In", "4g", 0.1618, 0.7062, 0], ["S", "4g", 0.3394, 0.095, 0], ["S", "4g", 0.3368, 0.4242, 0], ["S", "4g", 0.3573, 0.766, 0]], "relaxed_in": "r²SCAN+rVV10", "starting_structure": "a guess, made by putting other elements into another crystal's structure, and relaxing or resizing it with learned potentials"}, "values": {"gap_slope_with_pressure_meV_per_GPa": -67.9, "gap_slope_with_log_volume_eV": 2.38, "least_direct_gap_slope_with_log_volume_eV": 1.63, "hydrostatic_bulk_modulus_GPa": 35.0}, "ground_state": {"method": "r²SCAN+rVV10", "program": "dft", "energy_above_hull_meV_per_atom": 21, "band_gap_eV": 0.76, "magnetic_order": "none"}, "notes_on_the_results": {"notes": ["With 2% less and more volume (steps of 0.02 in ln V), and the shape and atoms relaxed, the pressure changes by +0.75 and −0.65 GPa, which is a bulk modulus of 35.0 GPa. Each 1% of volume changes a by 0.27%, b by 0.58% and c by 0.16%.", "The r²SCAN+rVV10 gap changes by −46 meV when squeezed and by +49 meV when stretched, so dE/d ln V is 2.38 eV and dE/dP is −67.9 meV per GPa.", "The least direct gap changes by −31 meV when squeezed and by +34 meV when stretched, so its dE/d ln V is 1.63 eV and its dE/dP is −46.4 meV per GPa.", "The remaining notes are on the crystal's structure and ground state.", "At its size, the gap in r²SCAN+rVV10 is typically 20 to 40% too narrow, by our tests, and can be under half the real one."]}, "run_times": {"this_property": ["r²SCAN+rVV10 relaxation in a fixed cell, 6 runs (28 atoms, 56 k-points): from 24 s (1 step) to 62 s (7 steps) on 16 vCPUs (AMD EPYC), summing to 4.8 min.", "r²SCAN+rVV10 single point with band energies, 3 runs (28 atoms, bands at 29 k-points): from 20 s (40 k-points) to 23 s (32 k-points) on 16 vCPUs (AMD EPYC), summing to 64 s.", "Together these used 94 vCPU-minutes."]}}